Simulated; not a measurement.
{"formula": "ScAu", "space_group": "Pm-3m", "property": "dilute substitutional solute", "of": {"solute": "Ir"}, "method": {"name": "r²SCAN supercell, relaxed in a fixed cell and corrected for its strain", "program": "dft", "known_error": "In pure non-magnetic metals, plain r²SCAN missed 22 measured heats of solution by 0.13 eV on average and up to 0.5, 32 changes of volume by 0.6 Å³ and up to 3.8, with transition metals' the worst, and 18 bindings with a vacancy by 0.07 eV and up to 0.2, and all three heats at saturation were 0.3 to 0.7 eV too high; no compound was checked."}, "notes": ["One atom of Ir took the place of one of Au or Sc in a supercell of 54 atoms that repeats every 10.2 Å, and the atoms were relaxed in the fixed cell. Each of two unlike sites was calculated.", "The values leave out spin–orbit coupling."], "structure": {"cell": {"a": 3.384}, "sites": [["Sc", "1a", 0, 0, 0], ["Au", "1b", 0.5, 0.5, 0.5]], "relaxed_in": "r²SCAN", "starting_structure": "a measured one from the Crystallography Open Database"}, "values": {"replaces": "Au", "heat_of_solution_from_its_element_eV": -1.69, "chemical_potential_of_the_replaced_atom_for_that_heat_from_its_element_eV": -1.28, "heat_of_solution_at_saturation_eV": 0.13, "change_of_volume_Å3_per_solute_atom": -5.7, "strongest_binding_with_a_neighbouring_vacancy_that_is_not_rare_at_that_chemical_potential_eV": 0.15, "that_vacancy_is_of": "Au"}, "ground_state": {"method": "r²SCAN", "program": "dft", "energy_above_hull_meV_per_atom": 0, "magnetic_order": "none"}, "notes_on_the_results": {"notes": ["Its heat of solution on Au is −1.69 eV, counted from fcc Ir (space group Fm-3m), so dissolving it gives off heat. That is for the growth of the host that favours the solute most, with a chemical potential, counted from the element at 0 K, of −1.28 eV for Au, in equilibrium with solid Sc₂Au from the Materials Project. The heat would be 0.14 eV on Sc, in the growth that favours each. So those differences needn't be site preferences. The Ir prefers the site of Au to that of Sc by 2.20 eV where the host is grown poorest in Au, and the site of Au to that of Sc by 1.46 eV where it is poorest in Sc. At saturation the heat on Au is 0.13 eV, with chemical potentials, counted from the elements at 0 K, of −1.45 eV for Ir and −0.91 eV for Au, in equilibrium with solid Sc₅Ir₄Au from Alexandria. That heat depends on how stable solid Sc₅Ir₄Au really is, for which only a predicted structure was used. The higher the heat at saturation, the less dissolves.", "With the Ir on Au, relaxing moves the nearest atoms: 8 Sc by 0.07 Å inwards; 6 Au by 0.03 Å inwards. The Ir stays on the site, and as nearest neighbours has 8 Sc at 2.86 Å and 6 Au at 3.36 Å. By the cell's stress and the host's bulk modulus, each atom of Ir would shrink the crystal by 5.7 Å³, or 30% of a mean atom's volume. The Ir has next to no moment.", "On Sc the Ir would change the volume by −9.5 Å³, and has 6 Sc at 2.96 Å and 8 Au at 3.22 Å.", "Its binding energy with a vacancy of Au at 3.38 Å is 0.15 eV, so they attract. There the Ir, which is on Au, moves 0.01 Å away from the empty site. With other neighbours it is −0.03 eV for Sc at 2.93 Å. Each is counted from the solute and the vacancy in cells of their own, with every cell corrected for its strain. A lone vacancy takes 0.74 eV on Au and 1.36 eV on Sc, in the growth for which the heat of solution is given. A kind that takes over 0.3 eV more than the cheapest is rare, and its binding doesn't count.", "No site between the atoms was calculated. Each cell was relaxed again after the Ir, or a lone vacancy's neighbour, had been pushed 0.3 Å off its place, so that no symmetry could hold it. That gained no more than 0.02 eV. A lower form may still have been missed. Zero-point motion and the entropy of vibrations are left out."]}, "run_times": {"this_property": ["Choice of a supercell: 4 s on 16 vCPUs (AMD EPYC).", "r²SCAN single point (2 atoms, 3,456 k-points): 4 s on 4 vCPUs (AMD EPYC).", "r²SCAN single point, 2 runs (2 atoms, 3,456 k-points): 5 s each on 4 vCPUs (AMD EPYC).", "r²SCAN single point, 16 runs: from 24 s (53 atoms, 3×3×3 k-mesh, spin-polarised) to 1.7 min (53 atoms, 128 k-points) on 16 vCPUs (AMD EPYC), summing to 16 min.", "r²SCAN relaxation in a fixed cell, 18 runs (3×3×3 k-mesh): from 13 s (54 atoms, 4 steps) to 2.1 min (53 atoms, 6 steps) on 16 vCPUs (AMD EPYC), summing to 17 min.", "Together these used 8.8 vCPU-hours.", "Its runs, timed or not, include those on the perfect crystal, but not any shared ones behind its elements' energies and its competing phases."]}}